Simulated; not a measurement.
{"material": "amorphous SiO₂/largely crystalline HfO₂ with an oxide layer of Pr", "family": "dipole layers between amorphous silica and largely crystalline hafnia", "design": {"dopant": "Pr", "codopant": null, "share": 50}, "added_cations_1e14_per_cm2": {"Pr": 7.26}, "method": "Learned potentials made this structure. NEP89 quenched the two films, and PET-MAD relaxed them, and then, with every mass set to 25 u, melted the middle of the stack at 5000 K, held it at 3200 K for 4.5 ps, cooled it to 1400 K in 9 ps and then to 100 K, and relaxed it. r²SCAN in our DFT code at 500 eV (PAW, Γ point, dipole correction) then relaxed it for up to 12 steps, towards 0.12 eV/Å. Atoms tagged 0 stayed where the potentials put them, and those tagged 2 moved as one body. The undoped stacks' and crystalline oxides' values were calculated beforehand in our DFT code, with the same PAW files. A threshold shift is the vacuum step of a blank, which is the same stack with a layer of HfO₂, less this stack's. The learned potential is poor for open 4f shells, so it melted La in place of Pr, and only the DFT relaxation tells the two apart. There Pr is trivalent, with its 4f electrons held in the core, so their levels are left out of the gap.", "check_against_measurements": "This method missed its check: for six elements, differences between mean shifts were 0.32 V off, where 0.25 was allowed and predicting no change gives 0.44. That supports a large change's direction, and not its size. The other quantities are unchecked. No measured shift was compared for Pr.", "limits": "There is no silicon channel, gate metal or fixed charge, and the layer was put at the interface by hand. The potentials have no explicit long-range electrostatics. PET-MAD's energies favour large dipoles more than r²SCAN's do, so it probably exaggerates differences between layers. The slab's free faces can set its gap. The melt's height is fixed by an assumed volume for each oxide, which the added thickness mostly repeats.", "note": "This is one small glass. Its step scatters from glass to glass by 0.6 to 1.2 V, depending on the layer, so only the mean of many is a prediction. A state's shares are as our DFT code divides it among the atoms, and another division would give other shares.", "caution": "Some of these results are doubtful; see the notes after them.", "zero_of_the_shifts": "The blank only adds HfO₂ to HfO₂, which should shift nothing, yet its vacuum step lies 0.26 ± 0.05 V from that of the stack with no layer, for an unknown cause. So the zero of these shifts is unsure by about that much, and those from the blank were mostly more negative than the measured ones.", "threshold_shift_of_all_cells_V": {"mean": -0.682, "standard_error": 0.071, "cells": 128, "mean_from_the_stack_with_no_layer": -0.417}, "r2SCAN": {"vacuum_step_hafnia_less_silica_eV": -1.906, "slab_gap_eV": 3.608, "highest_filled_state_shares": {"Si": 0.01, "O": 0.94, "Hf": 0.01, "Pr": 0.05}, "lowest_empty_state_shares": {"Si": 0.0, "O": 0.4, "Hf": 0.6, "Pr": 0.0}, "threshold_shift_V": -0.236, "largest_force_left_eV_per_angstrom": 0.083, "dopants": {"Pr": {"effective_coordination_number": 4.79, "oxygen_bond_angstrom": 2.358, "share_of_its_oxygens_on_Si": 0.48, "share_of_its_oxygens_on_Hf": 0.48}}, "Si_O_Si_bridges": 42, "oxygens_on_one_Si": 12, "O_O_bonds": 0}, "structure_from_the_learned_potentials": {"cell_angstrom": [10.5, 10.5, 30.0], "elements": "Si Si O O O Si O Si Si O O Si O O Si O O O O O O Si O O Si Si Si Si O O O Si O O O O Si O Si O O O O O Si O O O Si O O Si O Si O O Si O O O Si O Si O O O O O Si O Si O Hf O Hf O O O O O O O O O Hf Hf Hf Hf O O O O O O O Hf Hf Hf O O O O O Hf Hf O O O O Hf O Hf O O O Hf O Hf Hf O Hf O O Hf O O O O Hf Hf Hf O Hf O O O O O Hf O Hf O O O Pr Pr O O Pr O O O O O O O Pr Pr O Pr O Pr O Pr", "tags": "11010011101110000100101101000010011000100000001101111100010111110011101111111111112121212122211211222122222122221212212212121221212111212111122211111111111111111111", "positions_angstrom": [[8.014, 1.439, 12.574], [5.787, 7.593, 9.825], [6.332, 1.3, 5.412], [4.225, 4.304, 11.088], [5.314, 8.679, 8.619], [4.929, 1.329, 6.266], [3.221, 2.44, 9.522], [7.479, 2.673, 9.992], [1.666, 4.934, 14.408], [9.841, 3.925, 7.139], [5.874, 2.793, 9.682], [0.738, 8.8, 10.854], [1.74, 3.492, 11.469], [1.359, 10.039, 5.659], [8.41, 9.022, 7.606], [3.289, 8.158, 5.839], [5.456, 6.79, 6.635], [8.856, 8.499, 14.042], [3.045, 9.826, 7.852], [9.927, 9.384, 7.177], [4.272, 7.211, 10.355], [8.284, 3.799, 7.601], [1.689, 1.004, 10.782], [1.625, 8.155, 9.674], [10.483, 0.13, 6.304], [7.801, 4.639, 16.317], [7.74, 1.018, 6.186], [6.879, 6.454, 7.33], [4.402, 2.863, 6.346], [0.426, 1.409, 7.174], [9.361, 1.584, 13.387], [3.821, 6.833, 6.618], [3.861, 0.31, 5.575], [3.59, 0.728, 12.664], [8.012, 0.033, 11.679], [8.003, 7.577, 7.001], [0.567, 2.962, 7.565], [3.082, 6.84, 8.096], [1.735, 2.484, 10.204], [7.867, 2.301, 7.173], [8.279, 9.181, 9.198], [9.19, 0.723, 5.433], [6.716, 6.516, 8.949], [3.444, 5.372, 5.992], [4.472, 10.071, 8.625], [1.948, 3.514, 6.991], [7.539, 3.519, 15.134], [4.035, 10.316, 10.189], [2.856, 9.693, 6.221], [9.451, 8.594, 17.063], [8.254, 1.299, 9.512], [2.811, 7.031, 9.653], [6.663, 7.821, 11.152], [6.876, 1.994, 15.104], [8.104, 3.951, 9.192], [0.556, 2.949, 9.183], [3.469, 4.04, 6.941], [1.965, 9.33, 11.866], [7.447, 10.14, 6.968], [2.746, 5.187, 13.155], [4.426, 3.51, 9.68], [7.761, 2.737, 11.575], [2.735, 4.767, 11.602], [2.443, 5.237, 15.806], [3.98, 4.497, 8.446], [5.157, 0.792, 7.799], [2.158, 5.839, 10.541], [10.267, 10.016, 10.379], [2.932, 0.12, 11.366], [7.414, 4.981, 6.905], [8.702, 10.389, 10.205], [5.395, 2.107, 15.752], [7.662, 6.746, 20.517], [8.206, 6.078, 15.759], [7.593, 1.396, 20.531], [6.25, 10.268, 17.658], [6.508, 4.667, 17.337], [4.571, 2.304, 19.046], [0.822, 4.897, 18.702], [9.15, 5.403, 20.08], [4.103, 4.876, 18.734], [9.464, 7.845, 20.894], [2.424, 9.569, 24.579], [6.08, 5.457, 20.322], [2.422, 2.884, 23.054], [2.444, 3.555, 18.875], [5.922, 8.133, 23.06], [5.898, 3.836, 19.185], [4.172, 6.73, 22.574], [7.674, 2.73, 18.962], [9.424, 9.565, 24.584], [7.672, 9.252, 22.767], [2.422, 1.508, 24.526], [0.604, 7.538, 18.823], [2.459, 5.19, 20.587], [4.174, 0.219, 24.151], [5.705, 9.087, 19.187], [0.604, 1.032, 20.394], [2.423, 6.759, 24.529], [0.673, 9.252, 22.764], [0.676, 6.731, 22.573], [5.979, 0.13, 20.524], [0.672, 4.002, 22.761], [5.923, 2.885, 23.054], [7.674, 0.218, 24.152], [2.42, 4.317, 24.58], [7.671, 6.732, 22.573], [4.324, 7.593, 18.69], [4.172, 1.481, 22.57], [7.673, 5.468, 24.153], [0.675, 1.48, 22.568], [9.423, 2.884, 23.054], [9.444, 2.602, 20.912], [5.924, 4.313, 24.583], [2.266, 0.035, 20.847], [4.172, 5.468, 24.155], [7.674, 1.48, 22.569], [4.627, 1.068, 17.334], [0.674, 5.468, 24.152], [9.423, 6.755, 24.527], [9.589, 8.925, 19.015], [4.173, 4.003, 22.766], [2.438, 7.677, 20.879], [9.423, 8.134, 23.058], [0.578, 2.385, 18.862], [4.176, 9.255, 22.762], [9.423, 1.504, 24.522], [2.878, 2.438, 17.244], [2.424, 8.135, 23.057], [3.944, 1.006, 20.583], [0.674, 0.219, 24.15], [5.838, 7.889, 20.946], [4.055, 6.435, 20.397], [9.103, 0.08, 20.249], [5.922, 9.562, 24.588], [0.401, 5.944, 14.289], [9.424, 4.315, 24.581], [2.463, 2.536, 20.692], [9.572, 3.694, 19.094], [1.655, 7.91, 15.98], [0.838, 6.386, 20.433], [5.924, 1.503, 24.521], [7.674, 4.003, 22.764], [5.92, 6.754, 24.529], [0.713, 8.78, 14.112], [8.315, 7.12, 12.508], [7.56, 8.086, 18.978], [10.365, 7.804, 11.766], [2.275, 9.149, 17.735], [1.253, 3.354, 14.475], [6.709, 1.475, 13.564], [9.166, 4.076, 17.096], [6.046, 2.778, 20.998], [0.561, 10.268, 18.764], [4.002, 10.282, 18.914], [1.063, 0.375, 15.006], [2.986, 1.665, 14.617], [0.049, 6.338, 16.653], [5.63, 7.668, 15.749], [7.467, 8.921, 15.911], [3.57, 10.441, 16.194], [10.069, 1.976, 15.481], [7.908, 1.003, 15.836], [4.478, 6.126, 16.577]]}, "structure_after_r2SCAN": {"cell_angstrom": [10.5, 10.5, 30.0], "elements": "Si Si O O O Si O Si Si O O Si O O Si O O O O O O Si O O Si Si Si Si O O O Si O O O O Si O Si O O O O O Si O O O Si O O Si O Si O O Si O O O Si O Si O O O O O Si O Si O Hf O Hf O O O O O O O O O Hf Hf Hf Hf O O O O O O O Hf Hf Hf O O O O O Hf Hf O O O O Hf O Hf O O O Hf O Hf Hf O Hf O O Hf O O O O Hf Hf Hf O Hf O O O O O Hf O Hf O O O Pr Pr O O Pr O O O O O O O Pr Pr O Pr O Pr O Pr", "tags": "11010011101110000100101101000010011000100000001101111100010111110011101111111111112121212122211211222122222122221212212212121221212111212111122211111111111111111111", "positions_angstrom": [[7.928, 1.453, 12.525], [5.807, 7.596, 9.84], [6.332, 1.3, 5.412], [4.221, 4.3, 11.09], [5.314, 8.679, 8.619], [4.929, 1.329, 6.266], [3.211, 2.441, 9.522], [7.444, 2.666, 9.951], [1.655, 5.041, 14.394], [9.841, 3.925, 7.139], [5.853, 2.794, 9.606], [0.755, 8.825, 10.869], [1.736, 3.5, 11.469], [1.359, 10.039, 5.659], [8.41, 9.022, 7.606], [3.289, 8.158, 5.839], [5.456, 6.79, 6.635], [8.883, 8.593, 14.084], [3.045, 9.826, 7.852], [9.927, 9.384, 7.177], [4.284, 7.215, 10.359], [8.284, 3.799, 7.601], [1.681, 1.006, 10.778], [1.644, 8.179, 9.691], [10.483, 0.13, 6.304], [7.732, 4.66, 16.257], [7.74, 1.018, 6.186], [6.879, 6.454, 7.33], [4.402, 2.863, 6.346], [0.426, 1.409, 7.174], [9.289, 1.697, 13.283], [3.821, 6.833, 6.618], [3.861, 0.31, 5.575], [3.582, 0.807, 12.664], [7.965, 0.041, 11.658], [8.003, 7.577, 7.001], [0.567, 2.962, 7.565], [3.082, 6.84, 8.096], [1.729, 2.487, 10.206], [7.867, 2.301, 7.173], [8.279, 9.181, 9.198], [9.19, 0.723, 5.433], [6.716, 6.516, 8.949], [3.444, 5.372, 5.992], [4.472, 10.071, 8.625], [1.948, 3.514, 6.991], [7.423, 3.529, 15.096], [4.036, 10.326, 10.193], [2.856, 9.693, 6.221], [9.327, 8.572, 17.107], [8.254, 1.301, 9.504], [2.823, 7.047, 9.652], [6.695, 7.815, 11.162], [6.793, 1.993, 15.066], [8.104, 3.951, 9.192], [0.556, 2.949, 9.183], [3.469, 4.04, 6.941], [1.978, 9.36, 11.888], [7.447, 10.14, 6.968], [2.724, 5.238, 13.127], [4.413, 3.511, 9.674], [7.627, 2.736, 11.541], [2.727, 4.778, 11.583], [2.448, 5.369, 15.772], [3.98, 4.497, 8.446], [5.157, 0.792, 7.799], [2.158, 5.839, 10.509], [10.256, 10.022, 10.403], [2.943, 0.154, 11.378], [7.414, 4.981, 6.905], [8.693, 10.39, 10.204], [5.3, 2.062, 15.691], [7.586, 6.789, 20.504], [8.174, 6.065, 15.648], [7.539, 1.443, 20.511], [6.168, 10.318, 17.633], [6.444, 4.717, 17.291], [4.506, 2.357, 19.013], [0.741, 4.948, 18.652], [9.058, 5.446, 20.027], [4.048, 4.932, 18.747], [9.402, 7.875, 20.895], [2.352, 9.592, 24.566], [6.026, 5.492, 20.301], [2.35, 2.908, 23.04], [2.372, 3.606, 18.828], [5.85, 8.157, 23.046], [5.834, 3.877, 19.161], [4.1, 6.754, 22.56], [7.609, 2.78, 18.945], [9.352, 9.589, 24.571], [7.6, 9.276, 22.753], [2.35, 1.532, 24.513], [0.539, 7.569, 18.812], [2.376, 5.235, 20.568], [4.102, 0.243, 24.138], [5.643, 9.136, 19.16], [0.551, 1.078, 20.376], [2.351, 6.783, 24.516], [0.6, 9.276, 22.75], [0.603, 6.755, 22.559], [5.939, 0.167, 20.502], [0.6, 4.026, 22.748], [5.85, 2.909, 23.041], [7.602, 0.242, 24.139], [2.348, 4.341, 24.567], [7.599, 6.756, 22.56], [4.228, 7.639, 18.672], [4.099, 1.505, 22.557], [7.601, 5.492, 24.139], [0.603, 1.504, 22.555], [9.351, 2.908, 23.04], [9.376, 2.658, 20.896], [5.852, 4.337, 24.57], [2.22, 0.103, 20.845], [4.1, 5.492, 24.141], [7.602, 1.504, 22.556], [4.524, 1.097, 17.317], [0.601, 5.492, 24.138], [9.351, 6.779, 24.513], [9.533, 8.958, 19.025], [4.101, 4.027, 22.752], [2.364, 7.716, 20.863], [9.351, 8.158, 23.044], [0.521, 2.43, 18.847], [4.104, 9.279, 22.749], [9.351, 1.528, 24.509], [2.834, 2.551, 17.199], [2.352, 8.159, 23.043], [3.903, 1.074, 20.562], [0.602, 0.243, 24.136], [5.742, 7.924, 20.934], [3.983, 6.469, 20.382], [9.037, 0.132, 20.242], [5.85, 9.586, 24.575], [0.386, 6.05, 14.265], [9.351, 4.339, 24.568], [2.408, 2.59, 20.669], [9.511, 3.735, 19.05], [1.556, 7.998, 16.007], [0.762, 6.417, 20.415], [5.852, 1.526, 24.508], [7.601, 4.027, 22.75], [5.848, 6.778, 24.516], [0.711, 8.845, 14.074], [8.382, 7.123, 12.56], [7.488, 8.146, 19.009], [10.404, 7.823, 11.793], [2.234, 9.123, 17.824], [1.222, 3.469, 14.492], [6.647, 1.445, 13.541], [9.09, 4.09, 17.045], [5.957, 2.808, 20.981], [0.512, 10.295, 18.777], [3.945, 10.33, 18.924], [0.974, 0.485, 14.9], [2.889, 1.718, 14.617], [-0.045, 6.428, 16.622], [5.616, 7.778, 15.813], [7.434, 9.051, 15.877], [3.389, 10.502, 16.246], [9.979, 2.086, 15.342], [7.85, 1.043, 15.815], [4.438, 6.187, 16.626]]}, "notes_on_the_results": {"known_limit": "Where our DFT code holds a lanthanide's 4f shell in the core, it uses pslibrary's PAW files with an added f projector. That projector was set by agreement with VASP, so a repeat in VASP isn't wholly independent. "}, "run_times": ["melt and quench of 2 cells with the learned potential PET-MAD, 64 runs (164 atoms): 1,977 to 4,476 s each on 4 vCPUs (AMD EPYC, Intel Xeon).", "r²SCAN relaxation in our DFT code, 128 runs (164 atoms): 141 to 1,120 s each on 16 vCPUs (AMD EPYC, Intel Xeon).", "HSE06 single point in our DFT code, 4 runs (164 atoms): 504 to 854 s each on 16 vCPUs (AMD EPYC, Intel Xeon)."]}